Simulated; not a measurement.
{"formula": "BaGdNiFeO5", "space_group": "P4mm", "property": "orbital make-up of the electronic states", "method": {"name": "r²SCAN+U (U = 2.4 eV on Ni and 2.5 eV on Fe), with Löwdin's projections of the states", "program": "our DFT code", "known_error": "In our tests on eleven compounds of Cr to Ni, VASP's U, which acts on other orbitals than our DFT code's, gave the d states 1 to 9 points more of the valence edge, in one made the lowest empty state another band's, and moved the d states' centre up by up to 0.4 eV and the anion's p down by up to 0.6 in the five where those were compared, while another choice of orbitals often changes a share by 10 to 60% of itself."}, "notes": ["Our DFT code projects the states on free atoms' orbitals, made orthogonal by Löwdin's method, and our own script averages over energy, so counts and shares are approximate.", "A shell's centre is the mean energy of the middle 80% of its filled states, over all its element's atoms, and its marks are the means around their 10% and 90% points. Its count includes its share of the bonds, so a formally empty shell has one too.", "What a shell has below the lowest energy that is counted, as in the 2s bands of N, O and F, is left out, so its count can be short.", "r²SCAN puts Gd's filled 4f states about 3 eV too high, and its empty ones too low.", "Energies are from the valence-band top, and states are counted down to −12 eV, or −17 for Ba 5p. A shell may have gaps between its marks, so its centre is a mean and needn't be a level. Weight in a distant band can pull a mark far out, and the centre too.", "The U lowers the filled states of the shell that it acts on and raises the empty ones, so these figures depend on its size.", "The shares of the highest filled and the lowest empty state are means over any states that are degenerate with them. Those within 0.3 eV can differ, since a flatter band nearby can outweigh that state.", "The rest of the states lies in shells that aren't named, such as most elements' outer s, or in no orbital, as between the atoms. Most metals' empty p shells aren't projected on, so their neighbours' counts and shares take in part of that weight.", "The empty d shell of Ba is projected on for the shares, and not for the counts.", "The d shells of Ba and Gd are wide enough to take in part of the neighbours' states, so their weight in the filled states can be too high.", "These states are calculated without spin–orbit coupling, which would split Ba 5p and Gd 4f.", "The remaining notes are on the crystal's structure and ground state.", "In our tests on oxides, the gap in r²SCAN with a U missed measured ones by 0.5 eV on average, and was about as often too wide as too narrow.", "r²SCAN+U can choose the wrong magnetic order, or give one to a crystal that really has none."], "structure": {"cell": {"a": 3.928, "c": 7.548}, "sites": [["Ba", "1a", 0, 0, 0], ["Gd", "1a", 0, 0, 0.47], ["Ni", "1b", 0.5, 0.5, 0.2398], ["Fe", "1b", 0.5, 0.5, 0.7266], ["O", "1b", 0.5, 0.5, 0.9727], ["O", "2c", 0.5, 0, 0.2875], ["O", "2c", 0.5, 0, 0.6693]], "relaxed_in": "r²SCAN+U (U = 2.4 eV on Ni and 2.5 eV on Fe)", "starting_structure": "a calculated one from the Open Quantum Materials Database"}, "values": {"filled_shells": {"Ba 5p": {"electrons_per_atom": 5.9, "centre_eV": -11.98, "lower_mark_eV": -12.3, "upper_mark_eV": -10.8}, "Gd 5d": {"electrons_per_atom": 1.2, "centre_eV": -3.77, "lower_mark_eV": -5.8, "upper_mark_eV": -1.8}, "Gd 4f": {"electrons_per_atom": 7.1, "centre_eV": -3.47, "lower_mark_eV": -3.8, "upper_mark_eV": -2.9}, "Ni 3d": {"electrons_per_atom": 8.2, "centre_eV": -3.33, "lower_mark_eV": -5.7, "upper_mark_eV": -1.2}, "Fe 3d": {"electrons_per_atom": 5.7, "centre_eV": -6.32, "lower_mark_eV": -7.4, "upper_mark_eV": -2.4}, "O 2p": {"electrons_per_atom": 5.1, "centre_eV": -3.18, "lower_mark_eV": -5.7, "upper_mark_eV": -1.4}}, "shares_within_0.3_eV_of_the_valence_band_top_percent": {"O 2p": 61, "Ni 3d": 33, "Gd 5d": 1, "Gd 4f": 1, "the rest": 3}, "shares_within_0.3_eV_of_the_conduction_band_bottom_percent": {"Fe 3d": 44, "Gd 5d": 19, "Ni 3d": 17, "O 2p": 11, "the rest": 8}, "shares_of_the_highest_filled_state_percent": {"O 2p": 64, "Ni 3d": 31, "Gd 5d": 1, "Gd 4f": 1, "the rest": 2}, "shares_of_the_lowest_empty_state_percent": {"Fe 3d": 43, "Gd 5d": 22, "Ni 3d": 19, "O 2p": 8, "the rest": 7}}, "ground_state": {"method": "r²SCAN+U", "program": "our DFT code", "energy_above_hull_meV_per_atom": 33, "magnetic_order": "antiferromagnetic"}, "notes_on_the_results": {"notes": ["The highest energy at which Ba 5p holds most of the states is −11.63 eV, and the next band begins 4.00 eV above that."]}, "run_times": {"this_property": ["Our DFT code, r²SCAN+U single point with density of states, 2 runs (18 atoms, 100 k-points, 800-point k-mesh for the density of states, spin-polarised): 2.5 to 4.3 min each on 16 vCPUs (Intel Xeon).", "Of these, the runs added for the analysis of the shells (methods run: r²SCAN+U) used 40 vCPU-minutes.", "Of these, the runs added for the analysis of the band edges (methods run: r²SCAN+U) used 68 vCPU-minutes.", "A calculation may also rest on runs that weren't added for it."]}}